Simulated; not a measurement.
{"fragment": "SiI3OC(CH3)(CHC(CH3)(O))", "formula": "SiC5H7O2I3", "face": "IrSi(011)", "about": "Part of a network of reactions for the thermal atomic layer deposition of IrSi on itself. The slab was cut from the crystal at rev-vdW-DF2's lattice (a = 5.556, b = 3.295, c = 6.265 Å), and is 7.4 Å thick, with its lowest 50% of atoms held and Si outermost. In rev-vdW-DF2 it had the lowest surface energy, by only 1 to 3%, of 38 endings of 9 low-index faces that aren't polar, each in its smallest cell, at chemical potentials midway between those of the film's equilibria with its two neighbouring solids. In rev-vdW-DF2's tests of this slab with Cl, CO and an adatom, a finer k-mesh than the energies' moved an energy of adsorption by up to 0.03 eV (1.6%), and more held layers by 0.07 eV (4.1%), where the percentages are of those energies' mean size.", "method": "Plane-wave PAW DFT. rev-vdW-DF2 made the structures and vibrations, from starts that learned potentials proposed, and r²SCAN+rVV10, optB88-vdW and RPBE are single points on those structures. optB88-vdW is close kin to rev-vdW-DF2, so their agreement shows little, and RPBE has no dispersion, so it binds large fragments too weakly. A star marks what is adsorbed. Each fragment is alone in its cell on a clean face, where a film that grows is crowded and rough. Energies are electronic, with no zero-point energy unless they say so. The slab is Ir48Si48, with its lowest 48 atoms held, in a cell of 1.57 nm² by 27.5 Å, with a dipole correction. Its k-mesh is 2×2 shifted for structures and 2×2 shifted for energies, which are extrapolated from a Gaussian smearing of 0.2 eV. Each energy had a search for lower electronic states. rev-vdW-DF2's also tested for a magnet, and the other methods have spin only where it found one. Free molecules and solids were relaxed in rev-vdW-DF2 too, in cells and meshes of their own, and each method has one cutoff for them and the slab. Atoms count as bonded within 1.22 times the sum of their covalent radii plus 0.1 Å, and hollows of different stacking aren't told apart. Wavenumbers are with the slab held still, so by the reduced mass the stretch of a bond to one of its atoms is too low, by up to about half where that atom is much the lighter.", "search": "The learned potential PET-MAD relaxed 112 starts, which were made by bringing the free molecule down onto the face, so a form that lies behind a barrier isn't among them. It then tried 96 changes to the lowest. Another learned potential relaxed 144 more starts. DFT relaxed 4 of the proposed structures.", "known_errors": ["Against 9 binding energies of H, O and small molecules on Ru, Rh and Ir, derived from measurements, the mean absolute error was 0.33 eV (29% of the mean size) in rev-vdW-DF2, 0.49 (43%) in r²SCAN+rVV10, 0.33 (29%) in optB88-vdW and 0.29 (25%) in RPBE. In rev-vdW-DF2, all of them were too strong. RPBE's error is mostly that of NH₃ and two alkanes, which it binds too weakly or not at all. In rev-vdW-DF2, 7 differences between them of over 0.2 eV (0.61 on average) were 25% off, and 100% had the right sign. So rev-vdW-DF2 missed our pass mark (0.2 eV and 25%, with differences under 50% off and 85% right in sign). Trends between faces are barely tested. No measured case had a halogen, a precursor or a large ligand, or was on Mo or a compound.", "A random 75 early fragments were searched again, about three times as hard and from another seed. In rev-vdW-DF2 that found a state over 0.1 eV lower (3% of a mean formation energy) in 6 of them, by at most 0.8 eV. The larger ones among them had had about 50 to 65 starts on PET-MAD, where later ones have 112."], "first_starts_that_became_something_else_on_PET-MAD": {"cyclo[C(CH3)CHC(CH3)OSiI2O]* + I*": 9, "cyclo[C(CH3)CHC(CH3)OSiI3O]*": 2}, "adsorption_energy_eV": {"reaction": "SiI3OC(CH3)(CHC(CH3)(O))(g) → SiI3OC(CH3)(CHC(CH3)(O))*", "rev-vdW-DF2": -2.54, "r²SCAN+rVV10": -2.9, "optB88-vdW": -2.63, "RPBE": -0.4, "range": "2.50 eV, 118% of their mean size (0.36 eV without RPBE)", "signs": "agree"}, "formation_energy_eV": {"reaction": "5 CH4(g) + 2 H2O(g) + SiH4(g) + 3 HI(g) → SiI3OC(CH3)(CHC(CH3)(O))* + 12 H2(g)", "rev-vdW-DF2": 0.37, "r²SCAN+rVV10": 0.59, "optB88-vdW": 0.06, "RPBE": 4.03, "range": "3.97 eV, 314% of their mean size (0.53 eV without RPBE)", "signs": "agree"}, "desorption": {"about": "Whole, by detailed balance with an ideal gas, assuming that every collision sticks with no barrier, on 15 sites a nm². It may react sooner. The adsorbate's atoms vibrate harmonically on a rigid slab, with imaginary modes and those under 50 cm⁻¹ raised to that, which understates the entropy of what is loosely bound.", "°C": [200, 300, 400], "rev-vdW-DF2_zero_point_change_on_adsorbing_eV": -0.01, "free_energy_of_adsorption_at_10_Pa_eV": {"rev-vdW-DF2": [-0.95, -0.63, -0.3], "r²SCAN+rVV10": [-1.32, -0.99, -0.67], "optB88-vdW": [-1.05, -0.72, -0.4]}, "log10_rate_constant_per_s": {"rev-vdW-DF2": [-6.6, -2.0, 1.2], "r²SCAN+rVV10": [-10.5, -5.2, -1.5], "optB88-vdW": [-7.6, -2.8, 0.5], "range": [3.9, 3.2, 2.7]}, "unbound_at_this_structure_or_too_weakly_bound_for_a_rate_in": ["RPBE"]}, "in_rev-vdW-DF2": {"bonded": "O to 1 Si; C to 1 Si; I to 1 Si; I to 1 Ir", "bonds_to_the_slab_Å": {"O6–Si(s)": [1.7], "C9–Si(s)": [1.97], "I17–Si(s)": [2.91], "I18–Ir(s)": [2.85]}, "own_bonds_Å": {"C1–C5": 1.49, "C5–O6": 1.38, "C5–C7": 1.36, "C7–C9": 1.51, "C9–C10": 1.52, "C9–O14": 1.46, "O14–Si15": 1.61, "Si15–I16": 2.46, "Si15–I17": 2.53, "Si15–I18": 2.52}, "bader_charge_e": -1.22, "bader_charges_e": {"C1": 0.03, "C5": 0.5, "O6": -1.34, "C7": -0.05, "C9": -0.11, "C10": 0.02, "O14": -1.36, "Si15": 1.89, "I16": -0.43, "I17": -0.34, "I18": -0.2}, "work_function_eV": {"clean": 4.95, "with_it": 4.53}, "d_band_centre_of_the_bonded_atoms_when_clean_eV": -2.14, "largest_move_of_a_slab_atom_Å": 0.27, "wavenumbers_cm-1": "20 25 33 42 53 56 75 86 87 93 129 141 150 181 204 220 236 244 263 331 339 353 391 424 493 497 593 642 723 791 850 917 997 1006 1013 1024 1070 1141 1160 1290 1351 1353 1403 1412 1422 1427 1580 2896 2933 2963 3004 3034 3039 3084", "poses_and_their_eV_above_it_on_the_structures_mesh": [["O to 1 Si; C to 1 Si; I to 1 Si; I to 1 Ir", 0.0], ["O to 1 Si; C to 1 Si; I to 1 Si", 0.28], ["O to 1 Si; C to 1 Si", 0.35]], "structure_Å": "C1 0.00 0.00 2.62; H2 -0.01 0.75 1.81; H3 0.48 0.48 3.49; H4 -1.03 -0.27 2.88; C5 0.80 -1.19 2.22; O6 2.08 -0.88 1.82; C7 0.33 -2.47 2.29; H8 -0.72 -2.58 2.56; C9 1.07 -3.78 2.19; C10 2.45 -3.77 2.82; H11 2.92 -4.77 2.76; H12 2.38 -3.46 3.87; H13 3.11 -3.07 2.29; O14 0.19 -4.69 2.93; Si15 0.21 -6.22 3.45; I16 0.60 -6.39 5.87; I17 -2.13 -7.00 2.90; I18 1.83 -7.56 2.05; Si(s) 2.34 -0.95 0.15; Si(s) 1.05 -4.22 0.26; Si(s) -1.51 -6.88 0.06; Ir(s) 0.86 -6.57 -0.44"}, "run_times": ["a search for a fragment's poses with the learned potential PET-MAD (114 atoms): 1,236 s on 16 vCPUs (AMD EPYC).", "relaxations with a learned potential, and not DFT (114 atoms): 45 s on one shared H100.", "rev-vdW-DF2 relaxation of a slab, 5 runs (96 to 114 atoms): 55 to 585 s each on 16 vCPUs (AMD EPYC, Intel Xeon).", "rev-vdW-DF2 single point on a slab, with a search for lower electronic states, 3 runs (96 to 114 atoms): 26 to 946 s each on 16 vCPUs (AMD EPYC, Intel Xeon).", "r²SCAN+rVV10 single point on a slab, with a search for lower electronic states, 2 runs (96 to 114 atoms): 161 to 418 s each on 16 vCPUs (AMD EPYC).", "optB88-vdW single point on a slab, with a search for lower electronic states, 2 runs (96 to 114 atoms): 31 to 59 s each on 16 vCPUs (AMD EPYC).", "RPBE single point on a slab, with a search for lower electronic states, 2 runs (96 to 114 atoms): 26 to 183 s each on 16 vCPUs (AMD EPYC, Intel Xeon).", "rev-vdW-DF2 force constants of an adsorbate by finite differences in the DFT code, 3 runs (114 atoms): 779 to 1,730 s each on 16 vCPUs (AMD EPYC, Intel Xeon)."]}